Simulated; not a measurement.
{"material": "amorphous SiO₂/largely crystalline HfO₂ with an oxide layer of 75% Pm and 25% Lu", "family": "dipole layers between amorphous silica and largely crystalline hafnia", "design": {"dopant": "Pm", "codopant": "Lu", "share": 25}, "added_cations_1e14_per_cm2": {"Lu": 1.81, "Pm": 5.44}, "method": "Learned potentials made this structure. NEP89 quenched the two films, and PET-MAD relaxed them, and then, with every mass set to 25 u, melted the middle of the stack at 5000 K, held it at 3200 K for 4.5 ps, cooled it to 1400 K in 9 ps and then to 100 K, and relaxed it. r²SCAN in our DFT code at 500 eV (PAW, Γ point, dipole correction) then relaxed it for up to 12 steps, towards 0.12 eV/Å. Atoms tagged 0 stayed where the potentials put them, and those tagged 2 moved as one body. The undoped stacks' and crystalline oxides' values were calculated beforehand in our DFT code, with the same PAW files. A threshold shift is the vacuum step of a blank, which is the same stack with a layer of HfO₂, less this stack's. The learned potential is poor for open 4f shells, so it melted La in place of Pm, and only the DFT relaxation tells the two apart. There Pm is trivalent, with its 4f electrons held in the core, so their levels are left out of the gap.", "check_against_measurements": "This method missed its check: for six elements, differences between mean shifts were 0.32 V off, where 0.25 was allowed and predicting no change gives 0.44. That supports a large change's direction, and not its size. The other quantities are unchecked. No measured shift was compared for Lu. No measured shift was compared for Pm.", "limits": "There is no silicon channel, gate metal or fixed charge, and the layer was put at the interface by hand. The potentials have no explicit long-range electrostatics. PET-MAD's energies favour large dipoles more than r²SCAN's do, so it probably exaggerates differences between layers. The slab's free faces can set its gap. The melt's height is fixed by an assumed volume for each oxide, which the added thickness mostly repeats.", "note": "This is one small glass. Its step scatters from glass to glass by 0.6 to 1.2 V, depending on the layer, so only the mean of many is a prediction. A state's shares are as our DFT code divides it among the atoms, and another division would give other shares.", "caution": "Some of these results are doubtful; see the notes after them.", "zero_of_the_shifts": "The blank only adds HfO₂ to HfO₂, which should shift nothing, yet its vacuum step lies 0.26 ± 0.05 V from that of the stack with no layer, for an unknown cause. So the zero of these shifts is unsure by about that much, and those from the blank were mostly more negative than the measured ones.", "threshold_shift_of_all_cells_V": {"mean": -0.465, "standard_error": 0.071, "cells": 128, "mean_from_the_stack_with_no_layer": -0.201}, "r2SCAN": {"vacuum_step_hafnia_less_silica_eV": -2.373, "slab_gap_eV": 3.119, "highest_filled_state_shares": {"O": 0.95, "Si": 0.04, "Hf": 0.0, "Pm": 0.01, "Lu": 0.0}, "lowest_empty_state_shares": {"O": 0.4, "Si": 0.0, "Hf": 0.6, "Pm": 0.0, "Lu": 0.0}, "threshold_shift_V": 0.78, "largest_force_left_eV_per_angstrom": 0.1, "dopants": {"Lu": {"effective_coordination_number": 5.32, "oxygen_bond_angstrom": 2.22, "share_of_its_oxygens_on_Si": 0.7, "share_of_its_oxygens_on_Hf": 0.4}, "Pm": {"effective_coordination_number": 5.2, "oxygen_bond_angstrom": 2.344, "share_of_its_oxygens_on_Si": 0.64, "share_of_its_oxygens_on_Hf": 0.5}}, "Si_O_Si_bridges": 38, "oxygens_on_one_Si": 20, "O_O_bonds": 0}, "structure_from_the_learned_potentials": {"cell_angstrom": [10.5, 10.5, 29.0], "elements": "O O O Si O O Si O O Si Si Si O O Si Si O Si O Si O Si Si Si O O Si O Si O O O Si Si O O Si O O Si O O Si O O O O O O O O O O Si O Si Si O O Si O O O O O O O O Si O O O O O O O Hf Hf Hf Hf Hf Hf O Hf O Hf O O O O Hf O Hf O O O Hf O O Hf O O O O O O Hf Hf O O O O Hf Hf O O O O O O O O O O Hf O O O O O Hf Hf Hf Hf O Hf O Hf O O O O O Hf O O Pm Pm O O O Pm Lu O Lu Pm O O O Pm Pm O O O", "tags": "10010000100000111011110111110010001010000100001011110011000110000111010121122221211111121222112222112211111121212121211121222121221122221212122111111111111111111111", "positions_angstrom": [[10.498, 2.401, 14.308], [1.394, 6.51, 7.258], [8.62, 4.161, 5.001], [10.192, 7.696, 10.902], [8.257, 10.079, 8.54], [5.277, 7.773, 5.472], [3.845, 8.242, 6.04], [9.301, 0.424, 6.439], [5.137, 8.305, 9.949], [4.896, 7.31, 8.751], [1.675, 0.043, 8.626], [8.517, 4.153, 8.129], [9.757, 8.275, 7.172], [2.667, 0.768, 7.589], [8.244, 9.921, 10.201], [6.878, 4.022, 10.342], [3.122, 9.508, 12.278], [6.628, 7.547, 6.326], [4.225, 5.944, 9.386], [1.379, 5.642, 16.235], [4.204, 2.032, 9.817], [6.897, 0.348, 14.725], [4.367, 3.67, 6.043], [6.893, 5.642, 14.786], [9.407, 0.415, 10.749], [8.736, 8.385, 10.692], [7.822, 8.03, 16.146], [0.78, 8.887, 11.39], [2.022, 5.938, 5.875], [6.277, 7.185, 7.893], [6.879, 10.228, 10.968], [3.202, 4.806, 5.909], [3.911, 0.792, 6.579], [8.727, 9.536, 7.09], [6.506, 2.82, 9.362], [3.847, 7.892, 7.644], [1.803, 10.112, 11.593], [3.892, 2.138, 5.621], [4.679, 3.568, 7.633], [0.535, 7.675, 7.978], [0.061, 2.708, 6.169], [7.622, 7.064, 14.812], [7.195, 4.681, 5.671], [7.486, 8.92, 6.258], [1.434, 8.998, 8.222], [0.747, 5.16, 5.159], [2.778, 4.842, 16.518], [3.81, 9.864, 5.798], [0.129, 7.117, 9.443], [7.463, 3.532, 11.804], [5.906, 5.695, 13.474], [1.444, 6.638, 14.97], [7.202, 4.192, 7.209], [10.064, 4.243, 5.82], [7.452, 9.582, 15.716], [3.981, 5.504, 10.942], [5.148, 2.332, 8.561], [7.341, 6.294, 5.61], [0.371, 0.977, 8.425], [6.355, 4.166, 12.932], [2.174, 0.24, 10.147], [2.702, 7.331, 5.286], [9.688, 4.899, 7.272], [8.979, 2.593, 8.245], [5.714, 4.137, 5.193], [0.026, 6.701, 12.1], [3.623, 6.705, 11.964], [8.106, 4.778, 9.585], [9.943, 1.676, 7.294], [3.07, 4.233, 11.259], [5.21, 1.019, 7.574], [5.23, 3.119, 13.377], [10.018, 0.847, 23.999], [6.747, 7.534, 17.228], [1.283, 9.288, 14.39], [1.269, 3.241, 21.983], [3.022, 4.658, 22.465], [1.269, 1.995, 23.571], [8.275, 7.24, 23.574], [9.929, 5.546, 18.528], [6.521, 4.659, 22.464], [8.231, 3.003, 19.757], [1.36, 9.539, 18.248], [8.439, 8.344, 19.883], [6.449, 1.474, 15.875], [2.99, 0.496, 18.719], [6.268, 5.099, 16.17], [8.28, 8.489, 21.992], [1.25, 4.532, 18.725], [1.271, 5.768, 22.184], [10.022, 9.904, 22.477], [1.272, 8.49, 21.991], [1.263, 2.96, 19.924], [10.442, 4.879, 16.473], [10.025, 8.536, 23.954], [3.02, 8.538, 23.947], [8.27, 1.993, 23.569], [3.019, 3.29, 23.94], [6.543, 1.814, 19.808], [6.523, 5.641, 18.184], [10.02, 3.289, 23.945], [4.77, 0.52, 22.181], [1.366, 1.668, 18.307], [10.265, 7.164, 19.731], [10.0, 1.877, 20.035], [3.175, 4.394, 20.309], [4.613, 8.348, 19.853], [3.101, 5.518, 18.609], [4.772, 5.772, 22.176], [8.277, 4.294, 18.073], [6.518, 3.289, 23.935], [3.069, 1.862, 20.203], [3.018, 9.906, 22.474], [10.108, 0.48, 18.462], [3.025, 6.095, 23.993], [4.459, 1.7, 18.037], [8.272, 0.516, 22.185], [9.838, 4.416, 20.272], [7.624, 4.258, 14.181], [4.78, 4.251, 18.199], [3.02, 0.85, 23.996], [6.51, 9.154, 20.194], [1.268, 0.518, 22.186], [4.768, 3.246, 21.981], [6.52, 9.907, 22.473], [8.57, 1.735, 17.962], [6.522, 6.096, 23.992], [8.569, 9.599, 18.37], [8.276, 3.24, 21.983], [8.273, 5.769, 22.181], [1.18, 0.819, 14.688], [4.855, 2.985, 19.822], [4.769, 1.996, 23.565], [4.773, 7.242, 23.571], [10.021, 6.094, 23.997], [10.022, 4.656, 22.469], [6.522, 4.376, 20.208], [1.272, 7.241, 23.576], [8.031, 6.528, 19.199], [6.523, 8.538, 23.945], [2.995, 9.688, 20.375], [4.771, 8.494, 21.989], [6.518, 0.849, 23.994], [1.285, 8.378, 19.915], [9.345, 7.746, 16.585], [4.418, 9.532, 18.272], [9.339, 1.901, 12.268], [4.459, 3.015, 15.946], [10.114, 9.688, 20.347], [5.736, 10.33, 13.787], [1.416, 6.733, 17.542], [5.436, 8.753, 12.057], [0.712, 8.542, 16.284], [4.94, 6.642, 18.896], [1.798, 7.503, 13.025], [6.513, 0.216, 17.962], [8.19, 1.054, 14.043], [0.055, 0.31, 16.353], [1.287, 0.896, 12.482], [8.908, 2.847, 15.881], [3.592, 2.163, 11.862], [2.881, 1.612, 15.133], [2.816, 7.128, 19.894], [5.644, 4.814, 11.144]]}, "structure_after_r2SCAN": {"cell_angstrom": [10.5, 10.5, 29.0], "elements": "O O O Si O O Si O O Si Si Si O O Si Si O Si O Si O Si Si Si O O Si O Si O O O Si Si O O Si O O Si O O Si O O O O O O O O O O Si O Si Si O O Si O O O O O O O O Si O O O O O O O Hf Hf Hf Hf Hf Hf O Hf O Hf O O O O Hf O Hf O O O Hf O O Hf O O O O O O Hf Hf O O O O Hf Hf O O O O O O O O O O Hf O O O O O Hf Hf Hf Hf O Hf O Hf O O O O O Hf O O Pm Pm O O O Pm Lu O Lu Pm O O O Pm Pm O O O", "tags": "10010000100000111011110111110010001010000100001011110011000110000111010121122221211111121222112222112211111121212121211121222121221122221212122111111111111111111111", "positions_angstrom": [[10.672, 2.311, 14.294], [1.394, 6.51, 7.258], [8.62, 4.161, 5.001], [10.283, 7.704, 10.894], [8.257, 10.079, 8.54], [5.277, 7.773, 5.472], [3.845, 8.242, 6.04], [9.301, 0.424, 6.439], [5.103, 8.338, 9.91], [4.896, 7.31, 8.751], [1.675, 0.043, 8.626], [8.517, 4.153, 8.129], [9.757, 8.275, 7.172], [2.667, 0.768, 7.589], [8.309, 9.941, 10.204], [6.94, 3.894, 10.31], [3.278, 9.556, 12.189], [6.628, 7.547, 6.326], [4.318, 5.911, 9.424], [1.66, 5.449, 16.051], [4.245, 2.098, 9.861], [7.129, 0.22, 14.671], [4.367, 3.67, 6.043], [7.142, 5.503, 14.67], [9.452, 0.451, 10.762], [8.846, 8.419, 10.698], [8.092, 7.891, 16.032], [0.917, 8.874, 11.356], [2.022, 5.938, 5.875], [6.277, 7.185, 7.893], [6.932, 10.19, 10.962], [3.202, 4.806, 5.909], [3.911, 0.792, 6.579], [8.727, 9.536, 7.09], [6.56, 2.745, 9.292], [3.847, 7.892, 7.644], [1.924, 10.115, 11.543], [3.892, 2.138, 5.621], [4.679, 3.568, 7.633], [0.535, 7.675, 7.978], [0.061, 2.708, 6.169], [7.866, 6.926, 14.701], [7.195, 4.681, 5.671], [7.486, 8.92, 6.258], [1.434, 8.998, 8.222], [0.747, 5.16, 5.159], [3.073, 4.659, 16.311], [3.81, 9.864, 5.798], [0.173, 7.092, 9.442], [7.541, 3.324, 11.741], [6.091, 5.536, 13.429], [1.685, 6.492, 14.819], [7.202, 4.192, 7.209], [10.064, 4.243, 5.82], [7.726, 9.465, 15.661], [4.128, 5.487, 10.985], [5.148, 2.332, 8.561], [7.341, 6.294, 5.61], [0.371, 0.977, 8.425], [6.476, 4.006, 12.881], [2.231, 0.269, 10.112], [2.702, 7.331, 5.286], [9.688, 4.899, 7.272], [8.979, 2.593, 8.245], [5.714, 4.137, 5.193], [0.144, 6.69, 12.075], [3.894, 6.73, 11.993], [8.122, 4.75, 9.601], [9.943, 1.676, 7.294], [3.123, 4.309, 11.386], [5.21, 1.019, 7.574], [5.337, 2.981, 13.374], [10.348, 0.626, 23.797], [7.047, 7.375, 17.136], [1.522, 9.203, 14.259], [1.599, 3.019, 21.781], [3.352, 4.437, 22.263], [1.599, 1.774, 23.369], [8.605, 7.019, 23.372], [10.245, 5.358, 18.341], [6.851, 4.438, 22.262], [8.553, 2.807, 19.556], [1.707, 9.34, 18.046], [8.753, 8.153, 19.678], [6.707, 1.362, 15.824], [3.318, 0.3, 18.523], [6.558, 4.919, 16.055], [8.61, 8.268, 21.79], [1.571, 4.33, 18.547], [1.601, 5.547, 21.982], [10.352, 9.683, 22.275], [1.602, 8.268, 21.789], [1.584, 2.753, 19.726], [10.725, 4.688, 16.309], [10.355, 8.315, 23.752], [3.35, 8.317, 23.745], [8.6, 1.772, 23.367], [3.349, 3.069, 23.738], [6.862, 1.613, 19.612], [6.834, 5.453, 18.038], [10.35, 3.068, 23.743], [5.1, 0.298, 21.979], [1.686, 1.464, 18.133], [10.582, 6.988, 19.512], [10.312, 1.685, 19.854], [3.494, 4.184, 20.115], [4.948, 8.162, 19.646], [3.407, 5.328, 18.422], [5.102, 5.551, 21.974], [8.588, 4.105, 17.874], [6.848, 3.068, 23.733], [3.397, 1.646, 20.021], [3.348, 9.685, 22.272], [10.392, 0.301, 18.272], [3.355, 5.874, 23.791], [4.781, 1.515, 17.851], [8.602, 0.295, 21.983], [10.161, 4.216, 20.082], [7.846, 4.094, 14.063], [5.067, 4.052, 18.002], [3.35, 0.628, 23.794], [6.83, 8.985, 20.017], [1.598, 0.296, 21.984], [5.098, 3.025, 21.779], [6.85, 9.686, 22.271], [8.865, 1.565, 17.782], [6.852, 5.875, 23.79], [8.837, 9.455, 18.213], [8.606, 3.019, 21.781], [8.603, 5.548, 21.979], [1.388, 0.748, 14.61], [5.162, 2.78, 19.617], [5.099, 1.774, 23.363], [5.103, 7.021, 23.369], [10.351, 5.873, 23.795], [10.352, 4.434, 22.267], [6.836, 4.171, 20.013], [1.602, 7.02, 23.374], [8.351, 6.317, 19.057], [6.853, 8.317, 23.743], [3.323, 9.486, 20.174], [5.101, 8.273, 21.787], [6.848, 0.628, 23.792], [1.607, 8.185, 19.711], [9.62, 7.594, 16.454], [4.788, 9.364, 18.089], [9.488, 1.916, 12.284], [4.723, 2.843, 15.844], [10.443, 9.488, 20.149], [5.937, 10.153, 13.822], [1.707, 6.528, 17.365], [5.468, 8.837, 11.969], [1.0, 8.373, 16.122], [5.25, 6.429, 18.755], [1.974, 7.452, 12.915], [6.827, 0.072, 17.833], [8.378, 0.987, 13.973], [0.306, 0.115, 16.23], [1.427, 0.914, 12.436], [9.037, 2.728, 15.759], [3.608, 2.246, 11.877], [3.089, 1.555, 15.026], [3.13, 6.938, 19.687], [5.722, 4.662, 11.157]]}, "notes_on_the_results": {"known_limit": "Where our DFT code holds a lanthanide's 4f shell in the core, it uses pslibrary's PAW files with an added f projector. That projector was set by agreement with VASP, so a repeat in VASP isn't wholly independent. "}, "run_times": ["melt and quench of 2 cells with the learned potential PET-MAD, 64 runs (164 atoms): 3,929 to 6,379 s each on 4 vCPUs (AMD EPYC).", "r²SCAN relaxation in our DFT code, 128 runs (164 atoms): 197 to 1,053 s each on 16 vCPUs (AMD EPYC, Intel Xeon).", "HSE06 single point in our DFT code, 4 runs (164 atoms): 778 to 956 s each on 16 vCPUs (AMD EPYC, Intel Xeon)."]}